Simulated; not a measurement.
{"formula": "RuRh6Pt", "space_group": "P4/mmm", "property": "Mössbauer parameters", "of": {"nucleus": "99Ru"}, "method": {"name": "r²SCAN", "program": "dft", "known_error": "In our tests its isomer shifts missed 11 measured ones by 0.06 mm/s on average, of a range of 1.9."}, "notes": ["The parameters are for atoms at rest. Velocities are for the γ ray of 89.4 keV. The coupling is eQVzz, for the excited level's tabulated quadrupole moment Q of +231 mb (Stone, IAEA, INDC(NDS)-0833, 2021).", "The isomer shift is against Ru metal, from the density at the nucleus by a straight line that is fitted to the measured shifts of 11 sites. Four of those are complex ions, which we calculated in salts of our own choice. We haven't compared this nucleus's calculated couplings with measured ones.", "Spin–orbit coupling is left out, which can move the gradients at and beside Pt. In our tests it moved some heavy elements' by next to nothing, and Bi's in Bi₂Se₃ by over half."], "caution": "Some of these results are doubtful; see the notes after them.", "values": {"sites": {"Ru": {"isomer_shift_mm_per_s": -0.06, "quadrupole_coupling_mm_per_s": -0.05, "Vzz_1e21_V_per_m2": -0.68, "asymmetry": 0, "Vzz_axis": "along c"}}}, "structure": {"cell": {"a": 3.81, "c": 7.646}, "sites": [["Ru", "1a", 0, 0, 0], ["Rh", "1c", 0.5, 0.5, 0], ["Rh", "1d", 0.5, 0.5, 0.5], ["Rh", "4i", 0, 0.5, 0.2436], ["Pt", "1b", 0, 0, 0.5]], "relaxed_in": "r²SCAN", "starting_structure": "a calculated one from the Alexandria database"}, "ground_state": {"method": "r²SCAN", "program": "dft", "energy_above_hull_meV_per_atom": 6, "magnetic_order": "none"}, "notes_on_the_results": {"notes": ["At Ru, a coarser mesh of k-points changes the quadrupole coupling by 0.01 mm/s.", "By Löwdin's projections, Ru's d orbitals hold 7.15 electrons, and dxy + dx²−y² − (dxz + dyz)/2 − dz² is 0.00, with z along the axis of Vzz. These counts move charge from anions to cations, so they compare only between sites with like neighbours, and to about 0.03 electron. A positive imbalance makes Vzz more positive, but uneven p orbitals, which aren't counted, often outweigh it."]}, "run_times": {"this_property": ["r²SCAN single point with electric field gradients (8 atoms, 3,584 k-points): 17 s on 16 vCPUs (AMD EPYC).", "r²SCAN single point with electric field gradients (8 atoms, 1,690 k-points): 28 s on 4 vCPUs (AMD EPYC).", "r²SCAN single point (8 atoms, 810 k-points): 24 s on 4 vCPUs (AMD EPYC).", "Together these used 8.0 vCPU-minutes."]}}